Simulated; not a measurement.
{"formula": "KMnUS3", "space_group": "Cmcm", "property": "orbital make-up of the electronic states", "method": {"name": "r²SCAN, with Löwdin's projections of the states", "program": "our DFT code", "known_error": "In our tests on 61 crystals, our DFT code and VASP agreed within 0.05 eV on a centre and 1 point on a share nine times in ten, but another choice of orbitals often changes a share by 10 to 60% of itself, and typically moves a centre by 0.1 eV, or by 0.3 for an early metal's d and 0.7 for a metal's p."}, "notes": ["Our DFT code projects the states on free atoms' orbitals, made orthogonal by Löwdin's method, and our own script averages over energy, so counts and shares are approximate.", "A shell's centre is the mean energy of the middle 80% of its filled states, over all its element's atoms, and its marks are the means around their 10% and 90% points. Its count includes its share of the bonds, so a formally empty shell has one too.", "Energies are from the Fermi level, and states are counted down to −12 eV, or −17 for K 3p, U 6d and S 3p. A shell may have gaps between its marks, so its centre is a mean and needn't be a level. Weight in a distant band can pull a mark far out, and the centre too.", "In reality the 5f states of U are much changed by spin–orbit coupling and by correlation, which are left out, so their figures are only a rough guide.", "Densities of states are of both spins, and are converged to about 5%, except beside narrow peaks and in dips. Those at the Fermi level are averaged over about 0.1 eV, so beside a steep edge they take in its tail.", "The empty d shell of K isn't projected on, though those of Ca, Sr and Ba are. So the other atoms' figures take in part of that weight, and can read up to about a fifth higher than they would beside one of those three.", "The rest of the states lies in shells that aren't named, such as most elements' outer s, or in no orbital, as between the atoms. Most metals' empty p shells aren't projected on, so their neighbours' counts and shares take in part of that weight.", "The d shell of U is wide enough to take in part of the neighbours' states, so its weight in the filled states and at the Fermi level can be too high.", "The remaining notes are on the crystal's structure and ground state.", "A partly filled 5f shell has several states in r²SCAN, and a calculation can end in one that is up to 0.1 eV per atom above the lowest, with another gap and another ranking of the magnetic orders.", "The ground state's moments on uranium are the spins alone, without the orbital moments that spin–orbit coupling brings. The real moments on uranium, and their order, may be quite different, or they may vanish.", "r²SCAN puts the filled 5f levels of uranium too high and the empty ones too low, which can close a gap, and then makes its magnetic order unreliable.", "Without a U, r²SCAN can turn an insulating sulfide or selenide with moments into a metal, as r²SCAN did GaV₄S₈ in our tests, though most such metals had no gap in HSE06 either.", "r²SCAN can give a metal moments that are too large, or that the real one lacks, and can choose the wrong order."], "caution": "The crystal's structure or ground state is in some doubt; see the notes after the results.", "structure": {"cell": {"a": 4.032, "b": 14.132, "c": 10.712}, "sites": [["K", "4c", 0, 0.2601, 0.25], ["Mn", "4c", 0, 0.5372, 0.25], ["U", "4a", 0, 0, 0], ["S", "4c", 0, 0.9407, 0.25], ["S", "8f", 0, 0.3734, 0.5654]], "relaxed_in": "r²SCAN", "starting_structure": "a calculated one from the Alexandria database"}, "values": {"filled_shells": {"K 3p": {"electrons_per_atom": 6.0, "centre_eV": -15.04, "lower_mark_eV": -15.2, "upper_mark_eV": -14.9}, "Mn 3d": {"electrons_per_atom": 5.4, "centre_eV": -3.45, "lower_mark_eV": -5.1, "upper_mark_eV": -1.6}, "U 6d": {"electrons_per_atom": 2.3, "centre_eV": null, "lower_mark_eV": null, "upper_mark_eV": -1.7}, "U 5f": {"electrons_per_atom": 3.0, "centre_eV": -0.86, "lower_mark_eV": -3.3, "upper_mark_eV": -0.3}, "S 3p": {"electrons_per_atom": 4.8, "centre_eV": -3.96, "lower_mark_eV": -5.4, "upper_mark_eV": -2.3}}, "states_at_the_fermi_level_per_eV_per_atom": 0.19, "mean_states_per_eV_per_atom_in_ranges_from_the_fermi_level": {"−1.5 to 0 eV": 0.35, "−0.3 to 0 eV": 0.21, "0 to 0.3 eV": 0.25, "0 to 1.5 eV": 0.64}, "shares_at_the_fermi_level_percent": {"U 5f": 46, "U 6d": 23, "Mn 3d": 19, "S 3p": 8, "the rest": 4}, "states_at_the_fermi_level_per_eV_per_atom_of_its_element": {"Mn 3d": 0.22, "U 6d": 0.26, "U 5f": 0.54, "S 3p": 0.031}}, "ground_state": {"method": "r²SCAN", "program": "our DFT code", "energy_above_hull_meV_per_atom": 13, "magnetic_order": "ferrimagnetic", "kind_of_order_is_decided_in_this_method": false}, "notes_on_the_results": {"notes": ["Part of U 6d lies far down, among the s bands, which pull its lower mark down to −13.6 eV, and can pull its centre too, which comes out at −5.35 eV, so neither is given as a value.", "Within 1.5 eV of the Fermi level the density of states, per eV and atom and averaged over about 0.1 eV, is highest (1.70) at the upper end of that range. Unaveraged, it is under 0.002, as in a gap or a very light band, from about −1.33 to −0.83 eV.", "The remaining notes are on the crystal's structure and ground state.", "The magnetic order is undecided, since the lowest states are too close to rank with confidence."]}, "run_times": {"this_property": ["Our DFT code, r²SCAN single point with density of states (12 atoms, 324 k-points, 1,734-point k-mesh for the density of states, spin-polarised): 95 s on 16 vCPUs (AMD EPYC)."]}}